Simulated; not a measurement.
{"formula": "Hg3ZnS4", "space_group": "P-43m", "property": "relaxed structure and formation energy", "method": {"name": "r²SCAN+rVV10", "program": "our DFT code", "known_error": "On compounds with a large volume per atom in our tests, it missed measured formation enthalpies by 0.06 eV per atom and volumes by 1.7% on average. Its competing phases and elements may have used one too. Put on one zero, their energies agreed within 0.13 meV per atom in nine of ten, but about one magnetic run in fifty ended in another state."}, "notes": ["A learned potential took the relaxation's first steps, and DFT finished it. No distortion of lower symmetry was looked for, except any that an order of spins or orbitals brings, so the crystal may be unstable against one.", "The values with spin–orbit coupling rest on a further run, with no atom moved. All the others leave it out. In our tests on six compounds, our DFT code and VASP differed by 0.01 eV per atom on average in the coupling's effect on the formation energy.", "The hull is built from a list of measured and predicted phases of these elements, in the same method. Most of those were relaxed by a learned potential and then loosely by DFT, which in a few left the potential's cell as it was.", "The formation energy is relative to solid Hg, hcp Zn and orthorhombic S₈.", "Our list of phases has no other structure of this formula, so none was compared."], "caution": "Some of these results are doubtful; see the notes after them.", "values": {"formation_energy_eV_per_atom": -0.383, "energy_above_hull_meV_per_atom": 42, "cohesive_energy_eV_per_atom": 2.41, "band_gap_eV": 0.4, "gap_is_direct": true, "least_direct_gap_eV": 0.4, "density_g_per_cm3": 6.92, "volume_Å3_per_atom": 23.86, "magnetic_order": "none", "formation_energy_with_spin_orbit_eV_per_atom": -0.393, "band_gap_with_spin_orbit_eV": 0.36, "least_direct_gap_with_spin_orbit_eV": 0.36, "dimensions_of_bonding": 3, "is_polar": false, "nearest_neighbours_Å": {"Zn–S": 2.34, "Hg–S": 2.55}, "neighbours": {"Hg": "4 S at 2.55 Å [HgS₄ tetrahedron, angles 106 to 116°]", "Zn": "4 S at 2.34 Å [ZnS₄ tetrahedron]", "S": "1 Zn at 2.34 Å and 3 Hg at 2.55 Å"}, "lowest_mixture_of_other_formulas": [{"formula": "HgS", "space_group": "P3_221", "share_of_atoms": 0.75, "formation_energy_eV_per_atom": -0.242, "structure_is_from": "the Materials Project"}, {"formula": "ZnS", "space_group": "F-43m", "share_of_atoms": 0.25, "formation_energy_eV_per_atom": -0.973, "structure_is_from": "the Materials Project"}], "energy_above_that_mixture_meV_per_atom": 42}, "structure": {"cell": {"a": 5.757}, "sites": [["Hg", "3c", 0, 0.5, 0.5], ["Zn", "1a", 0, 0, 0], ["S", "4e", 0.2343, 0.2343, 0.2343]], "relaxed_in": "r²SCAN+rVV10", "before_relaxation": {"source": "a calculated one from the Alexandria database", "space_group": "P-43m", "cell": {"a": 5.853}, "sites": [["Hg", "3c", 0, 0.5, 0.5], ["Zn", "1a", 0, 0, 0], ["S", "4e", 0.2345, 0.2345, 0.2345]]}}, "notes_on_the_results": {"notes": ["With a gap as narrow as this crystal's, r²SCAN+rVV10 can put the wrong valley lowest, as it does in Ge.", "Through its 4 S, Hg shares corners with 8 Hg (Hg–S–Hg 106°) and 4 Zn. Through its 4 S, Zn shares corners with 12 Hg.", "The relaxed crystal is itself among the listed phases, one built by analogy.", "No moments survive from a start with parallel spins.", "The band gap is direct, at Γ.", "Spin–orbit coupling changes the gap by at most a third, and on average narrows the direct gaps by under a third of the least one, so the bands are taken not to be inverted by it.", "In r²SCAN+rVV10, a gap as narrow as this crystal's is often half the real one, or less."]}, "run_times": {"relaxation_and_ground_state": ["The learned potential PET-MAD, first guess at the structure, which DFT may not use (8 atoms): 9 s on 4 vCPUs (Intel Xeon).", "Our DFT code, r²SCAN+rVV10 single point, 5 runs (8 atoms): from 4 s (54 k-points, light settings) to 9 s (256 k-points) on 4 vCPUs (AMD EPYC), summing to 36 s.", "Our DFT code, r²SCAN+rVV10 relaxation (8 atoms, 5×5×5 k-mesh, 5 steps): 10 s on 4 vCPUs (AMD EPYC).", "Our DFT code, r²SCAN+rVV10 single point with band energies, 2 runs (8 atoms, 128 k-points): 7 s (bands at 2 k-points) and 15 s (bands at 48 k-points) on 4 vCPUs (AMD EPYC).", "Our DFT code, r²SCAN+rVV10+SOC single point with band energies (8 atoms, 54 k-points, bands at 7 k-points): 17 s on 4 vCPUs (AMD EPYC).", "Our DFT code, r²SCAN+rVV10+SOC single point with band energies (8 atoms, 54 k-points, with a search for the band edges over many further k-points): 6 s on 16 vCPUs (AMD EPYC).", "Together these used 7.9 vCPU-minutes."]}}